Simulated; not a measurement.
{"formula": "C16H13ClFN3O2S", "space_group": "P-1", "property": "band gap", "method": {"name": "HSE06, without phonons or spin–orbit coupling, but for the values that name the coupling", "program": "dft", "known_error": ""}, "notes": ["Coordinates of k are in the reciprocal axes of the conventional cell."], "values": {"band_gap_eV": 2.61, "gap_type": "direct", "valence_top_at": "Γ", "conduction_bottom_at": "Γ", "least_direct_gap_eV": 2.61, "band_gap_with_spin_orbit_eV": 2.61}, "structure": {"cell": {"a": 6.786, "b": 8.694, "c": 13.09, "alpha": 96.96, "beta": 88.46, "gamma": 95.11}, "sites": [["C", "2i", 0.1694, 0.3308, 0.0025], ["C", "2i", 0.1562, 0.0096, 0.3025], ["C", "2i", 0.1573, 0.9744, 0.1958], ["C", "2i", 0.1849, 0.1626, 0.3454], ["C", "2i", 0.1864, 0.0914, 0.1329], ["C", "2i", 0.2141, 0.2845, 0.2838], ["C", "2i", 0.2148, 0.2466, 0.1756], ["C", "2i", 0.2234, 0.5742, 0.2673], ["C", "2i", 0.237, 0.4447, 0.3328], ["C", "2i", 0.288, 0.6498, 0.5678], ["C", "2i", 0.3055, 0.8039, 0.6247], ["C", "2i", 0.313, 0.8155, 0.7322], ["C", "2i", 0.3167, 0.9394, 0.5758], ["C", "2i", 0.3324, 0.9616, 0.787], ["C", "2i", 0.3374, 0.0842, 0.6334], ["C", "2i", 0.3455, 0.0968, 0.7404], ["H", "2i", 0.0154, 0.2824, 0.0041], ["H", "2i", 0.1281, 0.9177, 0.3515], ["H", "2i", 0.179, 0.4398, 0.9694], ["H", "2i", 0.1363, 0.8549, 0.1608], ["H", "2i", 0.1809, 0.1933, 0.428], ["H", "2i", 0.1904, 0.062, 0.0503], ["H", "2i", 0.26, 0.2506, 0.956], ["H", "2i", 0.2857, 0.55, 0.6112], ["H", "2i", 0.3056, 0.7127, 0.7719], ["H", "2i", 0.2893, 0.6842, 0.3058], ["H", "2i", 0.3117, 0.9291, 0.4928], ["H", "2i", 0.3481, 0.1891, 0.5955], ["H", "2i", 0.3599, 0.2088, 0.7868], ["O", "2i", 0.3331, 0.6362, 0.0771], ["O", "2i", 0.4465, 0.4893, 0.8163], ["N", "2i", 0.2403, 0.3618, 0.1082], ["N", "2i", 0.2622, 0.4735, 0.4313], ["N", "2i", 0.2748, 0.6284, 0.4689], ["S", "2i", 0.3574, 0.5289, 0.1499], ["Cl", "2i", 0.0293, 0.4065, 0.7582], ["F", "2i", 0.3388, 0.9731, 0.8906]], "relaxed_in": "r²SCAN+rVV10", "starting_structure": "a measured one from the Crystallography Open Database"}, "ground_state": {"method": "r²SCAN+rVV10", "program": "dft", "energy_above_hull_meV_per_atom": 350, "band_gap_eV": 1.96, "magnetic_order": "none"}, "notes_on_the_results": {"notes": ["The valence bands are as high at the zone-boundary point k = (0, 0.5, −0.5), to within 0.01 eV.", "The conduction bands are as low at the zone-boundary point k = (0, 0, 0.5), to within 0.01 eV.", "Spin–orbit coupling doesn't change the gap in r²SCAN on this structure, and so is taken not to change HSE06's.", "The remaining notes are on the crystal's structure and ground state.", "Its volume ends 7% smaller than in the measured structure from which it began. The calculation leaves out thermal and zero-point expansion."]}, "run_times": {"this_property": ["HSE06 single point with band energies (74 atoms, 12 k-points, bands at 4 k-points): 43 s on 32 vCPUs (Intel Xeon).", "r²SCAN single point, 2 runs (74 atoms): 17 s (18 k-points) and 56 s (60 k-points) on 16 vCPUs (Intel Xeon).", "r²SCAN single point with band energies, 2 runs (74 atoms, 18 k-points): 45 s (bands at 38 k-points) and 68 s (bands at 64 k-points) on 16 vCPUs (Intel Xeon).", "r²SCAN+SOC single point with band energies (74 atoms, 18 k-points, with a search for the band edges over many further k-points): 74 s on 16 vCPUs (Intel Xeon).", "Together these used 92 vCPU-minutes.", "Of these, the runs added for a study of the band edges with spin–orbit coupling (methods run: r²SCAN, r²SCAN+SOC) used 69 vCPU-minutes.", "A calculation may also rest on runs that weren't added for it."]}}